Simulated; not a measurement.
{"formula": "CaZnSbF", "space_group": "P4/nmm", "property": "lattice thermal conductivity", "of": {"temperature_K": 300}, "method": {"name": "the phonons' Boltzmann equation with three-phonon, four-phonon and isotope scattering, and wave-like tunnelling between branches, on forces from r²SCAN", "program": "The DFT code, phono3py 4.13 and FourPhonon 1.3, with our own scripts for the force constants", "known_error": "In our test of r²SCAN near 300 K on 7 crystals with such strongly damped phonons, it was typically a factor of 1.4 from the measured value, and mostly too low."}, "notes": ["The crystal is taken as perfectly ordered, and any mixing of its elements on one kind of site, as in a solid solution, would usually lower the conductivity, and greatly if their masses differ widely.", "The conductivity is a mean over directions, for the perfect lattice as it is at 0 K, whether or not that survives to this temperature.", "The force constants were fitted to the forces in 90 randomly displaced supercells, with Born charges found by perturbation theory with r²SCAN.", "The strongest bonds set the cubic forces' share, which says little of a loosely held atom.", "The carriers' medians are weighted by the heat that each mode carries, and that of the free path needn't be the product of the other two. These medians follow whichever modes still carry the heat, so more scattering can raise them.", "Branches are counted from the lowest at each wavevector.", "The phonons' mesh has 1,183 wavevectors, and a listed mode's share of the heat is that of all its equivalent wavevectors together. The modes nearest Γ also stand for the longer waves that the mesh misses, so their shares, and those of the lowest frequencies, depend on the mesh. The four-phonon rates are sampled at random, so the lifetime and share of a mode that is scattered mostly that way can be far off.", "Tunnelling between branches is in the conductivity, and is left out of the shares of the heat and of the medians.", "Wavevectors q are in the reciprocal axes of the conventional cell.", "The values leave out spin–orbit coupling.", "The remaining notes are on the crystal's structure and ground state.", "With spin–orbit coupling a gap in r²SCAN is usually too narrow, so it needn't be nearer the real one than the gap without."], "caution": "Some of these results are doubtful; see the notes after them.", "structure": {"origin_choice": 2, "cell": {"a": 4.162, "c": 9.204}, "sites": [["Ca", "2c", 0.25, 0.25, 0.3717], ["Zn", "2a", 0.75, 0.25, 0], ["Sb", "2c", 0.25, 0.25, 0.812], ["F", "2b", 0.75, 0.25, 0.5]], "relaxed_in": "r²SCAN", "starting_structure": "a calculated one from the Alexandria database"}, "values": {"conductivity_W_per_m_K": 2.0, "conductivity_by_axis_W_per_m_K": {"a": 2.3, "b": 2.3, "c": 1.3}, "isotopically_pure_conductivity_W_per_m_K": 2.0, "conductivity_in_100_nm_grains_W_per_m_K": 1.6, "conductivity_by_axis_within_one_100_nm_grain_W_per_m_K": {"a": 2.0, "b": 2.0, "c": 0.83}, "frequency_below_which_heat_is_carried_in_100_nm_grains_cm-1": {"50%": 53, "90%": 201}, "percent_of_heat_by_the_lowest_three_branches_in_100_nm_grains": 53, "lattice_thermal_diffusivity_mm2_per_s": 0.99, "isochoric_heat_capacity_MJ_per_m3_K": 1.97, "heat_carriers": {"median_free_path_nm": 7.0, "median_speed_km_per_s": 2.1, "median_lifetime_ps": 3.6, "percent_of_heat_capacity_that_carries_half_the_heat": 2.3}, "frequency_below_which_heat_is_carried_cm-1": {"50%": 46, "90%": 172}, "percent_of_heat_by_frequency_cm-1": {"0 to 25": 15, "25 to 50": 38, "50 to 75": 20, "75 to 100": 7, "100 to 125": 5, "125 to 150": 3, "150 to 175": 2, "175 to 200": 2, "200 to 225": 2, "225 to 250": 2, "over 250": 4}, "percent_of_heat_by_branch": {"1": 14, "2": 18, "3": 28, "4": 10, "5": 6, "6": 2, "7 to 24": 21}, "modes_that_carry_the_most_heat": [{"branch": 3, "at": "q = (0, 0, 1/7)", "equivalent_wavevectors": 2, "frequency_cm-1": 19, "speed_km_per_s": 3.7, "lifetime_ps": 110, "percent_of_heat": 5.9}, {"branch": 3, "at": "q = (1/13, 0, 0)", "equivalent_wavevectors": 4, "frequency_cm-1": 29, "speed_km_per_s": 4.5, "lifetime_ps": 25, "percent_of_heat": 5.2}, {"branch": 2, "at": "q = (1/13, 0, 1/7)", "equivalent_wavevectors": 8, "frequency_cm-1": 17, "speed_km_per_s": 2.1, "lifetime_ps": 49, "percent_of_heat": 3.4}, {"branch": 3, "at": "q = (1/13, 0, 1/7)", "equivalent_wavevectors": 8, "frequency_cm-1": 33, "speed_km_per_s": 4.2, "lifetime_ps": 12, "percent_of_heat": 3.4}, {"branch": 3, "at": "q = (1/13, 1/13, 0)", "equivalent_wavevectors": 4, "frequency_cm-1": 33, "speed_km_per_s": 3.4, "lifetime_ps": 18, "percent_of_heat": 1.8}, {"branch": 2, "at": "q = (1/13, 1/13, 1/7)", "equivalent_wavevectors": 8, "frequency_cm-1": 27, "speed_km_per_s": 2.6, "lifetime_ps": 14, "percent_of_heat": 1.4}, {"branch": 2, "at": "q = (2/13, 1/13, 1/7)", "equivalent_wavevectors": 16, "frequency_cm-1": 32, "speed_km_per_s": 2.8, "lifetime_ps": 7.5, "percent_of_heat": 1.4}, {"branch": 3, "at": "q = (1/13, 1/13, 1/7)", "equivalent_wavevectors": 8, "frequency_cm-1": 37, "speed_km_per_s": 3.2, "lifetime_ps": 8.8, "percent_of_heat": 1.4}], "heat_capacity_weighted_anharmonic_linewidth_percent_of_frequency": 4.5, "cubic_forces_at_classical_thermal_displacements_percent_of_harmonic": 24, "four_phonon_percent_of_heat_carrying_phonons_scattering": 15, "tunnelling_percent_of_conductivity": 10}, "ground_state": {"method": "r²SCAN", "program": "dft", "energy_above_hull_meV_per_atom": 44, "magnetic_order": "none"}, "notes_on_the_results": {"notes": ["The conductivity would be 18% higher without four-phonon scattering, and 2% lower in the relaxation-time approximation.", "Our own correction for the longest sound waves, which phono3py's mesh samples poorly, gives 9% of the conductivity.", "The grains' walls are taken to scatter every phonon. The conductivity in grains includes 0.20 W/(m K) of tunnelling, which was calculated again with the walls' scattering added to the modes' widths. The values by axis within one grain include tunnelling.", "Tunnelling isn't calculated again for the mean values without four-phonon scattering and with one isotope of each element, but is held at 0.20 W/(m K).", "By the fitted force constants, the lowest optical mode at Γ is 48 cm⁻¹, moving the atoms mostly perpendicular to c, with 72% of its kinetic energy on Sb and 26% on Zn; and the lowest mode of the waves that double the cell, at Z, is 27 cm⁻¹, moving the atoms mostly perpendicular to c, with 50% of its kinetic energy on Sb, 27% on Ca, 12% on Zn and 10% on F. Under 40 cm⁻¹ the fit can be off by tens of cm⁻¹, and can hide a weak instability. A mode can be low because its atoms are heavy, so these shares needn't show which atom is held most loosely.", "At 300 K its phonons are strongly damped. Heat then also shifts their frequencies, which is left out, and can change the value by a third or more.", "A separate calculation of its harmonic spectrum, by frozen waves, found no imaginary mode at its own wavevectors.", "The remaining notes are on the crystal's structure and ground state.", "Without spin–orbit coupling, a narrow gap in r²SCAN of a compound of Sb, Te, Hg or Tl can be too wide as well as too narrow."]}, "run_times": {"this_property": ["Drawing of randomly displaced supercells: 1 s on 4 vCPUs (Intel Xeon).", "r²SCAN single point, 82 runs: from 10 s (24 atoms, 12 k-points) to 36 s (32 atoms, 12 k-points) on 4 vCPUs, summing to 34 min.", "r²SCAN single point, 12 runs: from 10 s (40 atoms, 12 k-points) to 22 s (40 atoms, 3×3×3 k-mesh) on 16 vCPUs, summing to 2.7 min.", "r²SCAN DFPT permittivity and Born charges with their ground state (8 atoms, 256 k-points, further k-points of its own for the field's response): 49 s on 16 vCPUs (AMD EPYC).", "phono3py and FourPhonon, phonon Boltzmann transport with three-phonon scattering and randomly sampled four-phonon processes, after a fit of force constants to given forces (8 atoms, 1,183 three-phonon q-points): 2.3 min on 16 vCPUs (AMD EPYC).", "Together these used 3.8 vCPU-hours."]}}